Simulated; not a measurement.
{"formula": "Li4PbGeO6", "space_group": "C2", "property": "refractive index and optical absorption", "method": {"name": "r²SCAN by independent particles, moved to HSE06's gap, without excitons, local fields, phonons or spin–orbit coupling", "program": "dft", "known_error": "In our tests on 54 crystals with direct gaps over 1.2 eV, it missed the refractive index measured below the gap by 3% on average, while Abbe numbers were about a quarter too high, and absorption near the edge was often only half the measured."}, "notes": ["If p, d or f levels of Pb form a band edge, spin–orbit coupling mixes them, which can brighten a weak or forbidden transition, though not one that parity forbids, and can shrink the spread between polarisations.", "The onsets share the error of HSE06's gap. In our tests on 31 oxides and halides of Zn, Cd, Ga, In, Ge, Sn or Sb, HSE06's gap was nearly always narrower than the measured one, by 0.55 eV on average.", "The remaining notes are on the crystal's structure and ground state.", "The gap in r²SCAN is typically 20 to 30% too narrow, by our tests."], "structure": {"cell": {"a": 5.214, "b": 9.195, "c": 5.137, "beta": 108.38}, "sites": [["Li", "2a", 0, 0, 0], ["Li", "2a", 0, 0.2935, 0], ["Li", "2a", 0, 0.6214, 0], ["Li", "2b", 0, 0.4724, 0.5], ["Pb", "2b", 0, 0.8069, 0.5], ["Ge", "2b", 0, 0.1384, 0.5], ["O", "4c", 0.228, 0.1393, 0.2725], ["O", "4c", 0.2191, 0.9893, 0.7319], ["O", "4c", 0.2225, 0.2836, 0.7317]], "relaxed_in": "r²SCAN", "starting_structure": "a calculated one from the Open Quantum Materials Database"}, "values": {"refractive_index_at_long_wavelengths": 1.92, "electronic_permittivity": 3.68, "refractive_index_at_589_nm": 1.96, "refractive_index_at_589_nm_by_polarisation": {"nearly perpendicular to the ab plane": 1.89, "at 4° from a": 1.99, "along b": 2.0}, "birefringence_at_long_wavelengths": 0.097, "birefringence_at_589_nm": 0.108, "abbe_number": 28, "onset_of_direct_absorption_at_1_per_μm_eV": 4.14, "onset_above_band_gap_eV": 0.32, "onset_of_direct_absorption_at_10_per_μm_eV": 4.59, "direct_absorption_at_589_nm_per_μm": 0, "efficiency_of_an_ideal_solar_cell_0.5_μm_thick_by_direct_absorption_percent": 0.0}, "ground_state": {"method": "r²SCAN", "program": "dft", "energy_above_hull_meV_per_atom": 24, "magnetic_order": "none"}, "notes_on_the_results": {"notes": ["Every transition is moved up by 0.97 eV, which makes the least direct gap 4.03 eV, as in HSE06. The band gap in HSE06 is 3.83 eV, and without phonons nothing is absorbed between the two.", "The transition across r²SCAN's least direct gap, at Γ, is weak: its Kane energy 2|p|²/m is 0.58 eV, as a mean over polarisations. That is summed over the 2 transitions within about 0.03 eV of the lowest. The first transition at that point whose mean Kane energy is 1 eV or more lies 0.43 eV higher.", "Some polarisation reaches 1 per μm at 4.08 eV, and at 4.29 eV all of them do, a spread of 0.21 eV. The first polarisation lies at 31° from a and the last at 35° from c, 68° apart.", "Up to 11 eV, the mean ε₂, smoothed by 0.1 eV, has peaks of 3.0 at 5.2 eV, 2.3 at 6.5 eV, 3.2 at 8.0 eV and 3.9 at 9.1 eV."]}, "run_times": {"this_property": ["HSE06 single point with band energies (12 atoms, 80 k-points, bands at 4 k-points): 23 s on 16 vCPUs (Intel Xeon).", "r²SCAN single point with independent-particle optics (12 atoms, 135 k-points, 68 bands, k·p interpolation between the k-points): 59 s on 4 vCPUs (Intel Xeon).", "r²SCAN single point with independent-particle optics (12 atoms, 135 k-points, 1 k-point for the optics, 18 empty bands): 28 s on 4 vCPUs (Intel Xeon).", "Together these used 12 vCPU-minutes."]}}